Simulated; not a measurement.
{"formula": "MgRh2Bi", "space_group": "P4/mmm", "property": "relaxed structure and formation energy", "method": {"name": "r²SCAN", "program": "dft", "known_error": "On compounds other than oxides and halides in our tests, it missed measured formation enthalpies by 0.06 eV per atom and volumes by 1.6% on average. Its competing phases and elements may have used any of our builds. Put on one zero, their energies agreed within 0.13 meV per atom in nine of ten, but about one magnetic run in fifty ended in another state."}, "notes": ["A learned potential took the relaxation's first steps, and DFT finished it. No distortion of lower symmetry was looked for, except any that an order of spins or orbitals brings, so the crystal may be unstable against one.", "The values with spin–orbit coupling rest on a further run, with no atom moved. All the others leave it out. In our tests on four compounds of Pb, formation energies lay 0.12 eV per atom below measured enthalpies on average without the coupling, and 0.03 below with it.", "The hull is built from a list of measured and predicted phases of these elements, in the same method. Most of those were relaxed by a learned potential and then loosely by DFT, which in a few left the potential's cell as it was.", "In our tests the cohesive energies of 22 transition metals missed by 0.4 eV per atom on average, and a compound carries its elements' errors in proportion.", "Without spin–orbit coupling, which lowers free atoms of Tl, Pb, Bi and Po, the cohesive energy is too high.", "The states at the Fermi level are averaged over about 0.1 eV.", "The formation energy is relative to hcp Mg, fcc Rh and rhombohedral Bi.", "Our list of phases has no other structure of this formula, so none was compared."], "values": {"formation_energy_eV_per_atom": -0.299, "energy_above_hull_meV_per_atom": 90, "cohesive_energy_eV_per_atom": 4.02, "band_gap_eV": 0.0, "states_at_fermi_level_per_eV_per_atom": 0.32, "unenhanced_sommerfeld_coefficient_mJ_per_K2_per_mol_of_atoms": 0.75, "density_g_per_cm3": 10.84, "volume_Å3_per_atom": 16.81, "magnetic_order": "none", "formation_energy_with_spin_orbit_eV_per_atom": -0.248, "band_gap_with_spin_orbit_eV": 0.0, "states_at_fermi_level_with_spin_orbit_per_eV_per_atom": 0.33, "dimensions_of_bonding": 3, "is_polar": false, "nearest_neighbours_Å": {"Mg–Rh": 2.81, "Rh–Bi": 2.81}, "neighbours": {"Mg": "8 Rh at 2.81 Å and 4 Bi at 3.05 Å [cuboctahedron]", "Rh": "4 Mg at 2.81 Å, 4 Bi at 2.81 Å and 4 Rh at 3.05 Å [cuboctahedron]", "Bi": "8 Rh at 2.81 Å and 4 Mg at 3.05 Å [cuboctahedron]"}, "shortest_distances_of_other_pairs_Å": {"Mg–Mg": 3.62, "Bi–Bi": 3.62}, "lowest_mixture_of_other_formulas": [{"formula": "Mg3Rh4Bi", "space_group": "Im-3m", "share_of_atoms": 0.667, "formation_energy_eV_per_atom": -0.487, "structure_is_from": "our own calculations"}, {"formula": "RhBi", "space_group": "P6_3/mmc", "share_of_atoms": 0.333, "formation_energy_eV_per_atom": -0.192, "structure_is_from": "the Materials Project"}], "energy_above_that_mixture_meV_per_atom": 90}, "structure": {"cell": {"a": 4.313, "c": 3.615}, "sites": [["Mg", "1a", 0, 0, 0], ["Rh", "2e", 0, 0.5, 0.5], ["Bi", "1c", 0.5, 0.5, 0]], "relaxed_in": "r²SCAN", "before_relaxation": {"source": "a calculated one from the Alexandria database", "space_group": "P4/mmm", "cell": {"a": 4.382, "c": 3.607}, "sites": [["Mg", "1a", 0, 0, 0], ["Rh", "2e", 0, 0.5, 0.5], ["Bi", "1c", 0.5, 0.5, 0]]}}, "notes_on_the_results": {"notes": ["No lower state came from starting with parallel spins."]}, "run_times": {"relaxation_and_ground_state": ["The learned potential PET-MAD, first guess at the structure, which DFT may not use (4 atoms): 12 s on 4 vCPUs (AMD EPYC).", "r²SCAN single point, 4 runs (4 atoms): from 9 s (448 k-points, light settings) to 13 s (128 k-points, spin-polarised) on 4 vCPUs (Intel Xeon), summing to 43 s.", "r²SCAN relaxation (4 atoms, 504 k-points, 4 steps): 14 s on 4 vCPUs (Intel Xeon).", "r²SCAN relaxation (4 atoms, 3,042 k-points, 6 steps): 15 s on 16 vCPUs (Intel Xeon).", "r²SCAN single point with band energies (4 atoms, 686 k-points, bands at 291 k-points): 13 s on 4 vCPUs (Intel Xeon).", "r²SCAN single point with density of states (4 atoms, 2,000 k-points): 22 s on 4 vCPUs (Intel Xeon).", "r²SCAN+SOC single point with density of states (4 atoms, 2,000 k-points): 15 s on 16 vCPUs (Intel Xeon).", "Together these used 15 vCPU-minutes."]}}